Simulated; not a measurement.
{"formula": "Sr2TmTaO6", "space_group": "P2_1/c", "property": "surface energy and band edges", "of": {"face": "(0 0 1)", "terminations": ["2 O, with TmTa at 0.33 Å beneath it as cut", "O, with 2 Sr at 0.11 Å beneath it as cut"]}, "method": {"name": "r²SCAN on a slab, with HSE06 for the band edges that are marked so", "program": "our DFT code", "known_error": "In our tests on ten faces, ionisation energies were on average 0.4 eV off in HSE06 and 0.8 in r²SCAN, and up to 1.1 and 1.7 too low (MgO), and seven faces' affinities 0.3 and 0.4 eV off on average, and up to 0.9 and 1.2; the surface energy is untested."}, "notes": ["The band edges are the crystal's own, and leave out the face's states in the gap, which either side may hold.", "The cut breaks 17.8 Sr–O (2.54 to 2.90 Å), 3.0 Ta–O (1.99 Å) and 3.0 Tm–O (2.20 Å) bonds per nm², for the two new faces together.", "The slab's two sides differ, so its energy and stress are their means, and any pair of numbers is in the order of the terminations.", "The band edges leave out the 4f levels of Tm, which may really lie in the gap and set the ionisation energy or the affinity.", "The slab is bare and stoichiometric. A learned potential (PET-OMat) chose its cut and starting positions, from which r²SCAN relaxed it, with its middle held. A reconstruction may have been missed.", "The values leave out spin–orbit coupling.", "The remaining notes are on the crystal's structure and ground state.", "Tm is calculated as trivalent, with its 4f electrons held in the core, so their moment and levels are left out. Its PAW file is pslibrary's, regenerated with an added f projector that was set by agreement with VASP.", "Tm's empty 4f level may really lie below the conduction band, and narrow the gap.", "The gap in r²SCAN is usually too narrow, unless a real 4f level lies inside it.", "The ground state's values with spin–orbit coupling are our DFT code's without it, plus the changes that VASP finds in r²SCAN, since our DFT code can't add it with our PAW files that hold 4f electrons in the core."], "caution": "The crystal's structure or ground state is in some doubt; see the notes after the results.", "values": {"mean_surface_energy_J_per_m2": 1.25, "ionisation_energy_eV": [6.05, 4.52], "electron_affinity_eV": [1.59, 0.07], "ionisation_energy_hse06_eV": [6.71, 5.23], "electron_affinity_hse06_eV": [1.2, -0.29], "filled_surface_states_above_valence_top_eV": 0.88, "mean_tensile_surface_stress_averaged_over_directions_N_per_m": 1.0, "outer_atoms_move_out_from_slab_middle_A": [{"O": {"least": -0.23, "greatest": -0.01}}, {"O": -0.02}]}, "structure": {"cell": {"a": 5.78, "b": 5.832, "c": 10.015, "beta": 125.1}, "sites": [["Sr", "4e", 0.2569, 0.0323, 0.7498], ["Tm", "2a", 0, 0, 0], ["Ta", "2d", 0.5, 0, 0.5], ["O", "4e", 0.188, 0.0195, 0.263], ["O", "4e", 0.2655, 0.7021, 0.0384], ["O", "4e", 0.3409, 0.2262, 0.0409]], "relaxed_in": "r²SCAN", "starting_structure": "a measured one from the Crystallography Open Database", "slab": {"atoms": 60, "thickness_A": 24.6, "surface_cell": {"a": 5.78, "b": 5.83, "gamma": 90.0}}}, "ground_state": {"method": "r²SCAN", "program": "our DFT code", "energy_above_hull_meV_per_atom": 0, "magnetic_order_without_4f_moments": "none"}, "notes_on_the_results": {"notes": ["The slab's lowest empty level lies 0.6 eV below the crystal's conduction band. It isn't counted as a state of the face, since it is bound by under 0.7 eV, if at all, and so probably spreads into the vacuum.", "The remaining notes are on the crystal's structure and ground state.", "Learned potentials relaxed some other structures of this formula and put them higher, and DFT didn't calculate them, so one may still be lower."]}, "run_times": {"this_property": ["The learned potential PET-OMat, first guess at the structure, which DFT may not use (20 atoms): 11 s on 4 vCPUs (AMD EPYC).", "The learned potential PET-OMat, screening and relaxations of candidate slabs, 3 runs (at most 128 atoms): from 96 s (1 face) to 9.6 min (14 faces) on 16 vCPUs (AMD EPYC), summing to 13 min.", "Our DFT code, r²SCAN single point, 8 runs (cell with vacuum): from 17 s (40 atoms, 9 k-points) to 61 s (60 atoms, 12 k-points) on 16 vCPUs (Intel Xeon), summing to 5.2 min.", "Our DFT code, r²SCAN single point, 5 runs: from 20 s (20 atoms, 60 k-points) to 55 s (40 atoms, 6 k-points, cell with vacuum) on 4 vCPUs (Intel Xeon), summing to 2.9 min.", "Our DFT code, r²SCAN relaxation in a fixed cell, 6 runs (cell with vacuum): from 39 s (40 atoms, 9 k-points, 7 steps) to 61 s (60 atoms, 6 k-points, 8 steps) on 16 vCPUs (Intel Xeon), summing to 4.8 min.", "Our DFT code, r²SCAN single point with band energies, 3 runs (60 atoms, cell with vacuum): from 1.9 min (16 k-points, bands at 38 k-points) to 2.2 min (12 k-points, bands at 29 k-points) on 16 vCPUs (Intel Xeon), summing to 6.0 min.", "Our DFT code, r²SCAN single point with band energies, 2 runs (20 atoms, 24 k-points, bands at 1 k-point): 10 to 15 s each on 4 vCPUs (Intel Xeon).", "Our DFT code, HSE06 single point with band energies (20 atoms, 24 k-points, bands at 3 k-points): 96 s on 16 vCPUs (Intel Xeon).", "Our DFT code, HSE06 single point, 3 runs (40 atoms, cell with vacuum): from 5.2 min to 11 min (both of those: 6 k-points) on 16 vCPUs, summing to 26 min.", "Together these used 15 vCPU-hours.", "These runs were for 3 cuts of its faces together."]}}